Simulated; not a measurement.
{"subject": "Segregation of Al in place of Ni to the coincidence interface of NiAl(110) with N-terminated wurtzite AlN(000-1)", "series": ["Guests in place of Ni at the coincidence interface of NiAl(110) with N-terminated wurtzite AlN(000-1), in which the guest changes", "Al in place of Ni at the interfaces of NiAl (CsCl type), in which the other material or the faces that meet changes"], "method": "Plane-wave PAW r²SCAN, at a cutoff of 510 eV, with no spin–orbit coupling, zero-point energy or entropy. The periodic cell has 196 sites and one guest for every 0.93 nm² of the interface, 8.1 Å from its images. Its size is fixed, and its second interface, whose atoms are held, is 14.2 Å away across the NiAl. The learned potential PET-MAD proposed forms at the interface from 66 starts. r²SCAN relaxed 6 of those forms, mostly the likeliest to be lowest. The perfect crystal, in a cell of 128 sites, was searched likewise. A guest beside a vacancy wasn't tried, and a large one may lie lower there. Nor was it tried on the sites of the AlN or inside that, where it may lie lower. Relaxations ran to 0.015 eV/Å, looser than the program's default, on 4 k-points with a Gaussian smearing of 0.25 eV. Each energy is a single point on 26 k-points, at a smearing of 0.15 eV, with a search for lower electronic states, extrapolated to no smearing. In those the program solves a few k-points and interpolates to the rest, which isn't its default, and the search's trials take a coarser mesh. The other cells' meshes are about as dense. The other methods are such single points on r²SCAN's lowest structures, scaled to their own volume of NiAl: PBEsol (480 eV, lengths × 0.9993) and RPBE (480 eV, lengths × 1.0186). Neighbours are an element's atoms up to 1.25 times as far as its nearest. A Bader charge is left out where the program warned that the basins are ill-defined. A segregation energy is a form's energy less that of the guest's lowest form in the perfect crystal, so a negative one means that the interface binds it. Whether the guest would dissolve or precipitate isn't tested.", "known_errors": "In our tests on 6 cases at interfaces, twice the area moved the lowest segregation energy by 0.04 eV on average (8% of the mean size, and at most 0.11 eV), and the change in the work of separation by 0.07 eV on average (8% of the mean size, and at most 0.18 eV). Harder searches on other potentials found a form over 0.05 eV lower, in the bulk or at the interface, in none of 20 random cases, and on the faces in 4 of 20. None of those tests had a compound wire or SiO2. ", "lab_check": "Too few measurements could be compared to pass or fail our segregation energies at interfaces. Against the only one, a loosely measured enthalpy at Al's interface with Al₂O₃, r²SCAN bound the guest too weakly, by 57% of the measured size.", "clean_interface": {"method": "r²SCAN", "surface_cells_of_wire_and_partner": [8, 11], "angle_between_their_shortest_lattice_vectors_deg": 12.4, "wire_strain_percent": 0, "partner_principal_strains_percent": [3.7, -2.7], "wire_thickness_A": 14.2, "partner_thickness_A": 10.3, "wire_atoms_in_a_full_layer": 16, "wire_atoms_added_at_the_interface": -4, "wires_outer_layers": [{"atoms": 12, "spacing_from_the_partners_first_layer_A": 1.84}], "pairs_across_the_interface": {"Al-Al": {"shortest_A": 2.65, "within_2.9_A": {"pairs_per_nm2": 6.5, "mean_A": 2.77}}, "Al-N": {"shortest_A": 1.88, "within_2.3_A": {"pairs_per_nm2": 7.5, "mean_A": 1.94}}, "Ni-Al": {"shortest_A": 2.72, "within_2.94_A": {"pairs_per_nm2": 5.4, "mean_A": 2.83}}, "Ni-N": {"shortest_A": 1.98, "within_2.34_A": {"pairs_per_nm2": 5.4, "mean_A": 2.03}}}, "work_of_separation_J_m2": 3.96, "parted_face": "The faces keep the interface's own arrangement or number of atoms, so they aren't both perfect.", "work_of_adhesion_against_a_perfect_face_J_m2": 3.44, "work_of_parting_one_layer_within_the_wire_J_m2": 3.42, "found_by": "learned potentials' searches over translations and the number of the wire's formula units, with the lowest forms relaxed in r²SCAN. The orientation and termination were chosen, and the interface was kept sharp.", "antisites": "The clean interface already has Ni on a site of the crystal's Al (2.8 Å from the plane). Sites here are named by their atoms in the clean cell. So a guest or vacancy in such an atom's place is really on the other sublattice, and its binding includes that antisite's removal, while the other element in its place restores the crystal's order."}, "in_the_perfect_crystal": [{"form": "in place of Ni", "r²SCAN": {"site_without_the_guest": {"neighbours": "8 Al at a mean 2.48 Å and 6 Ni at a mean 2.86 Å", "Voronoi_volume_A3": 11.7}, "guest_to_neighbours_A": {"Al": [2.6, 2.6, 2.6, 2.6, 2.6, 2.6, 2.6, 2.6], "Ni": [2.8, 2.8, 2.8, 2.8, 2.8, 2.8]}, "guest_Voronoi_volume_A3": 12.7, "largest_move_of_the_host_A": 0.12, "guest_Bader_charge_e": 0.04}}], "at_the_interface": [{"form": "in place of Ni, 2.8 Å from the plane", "such_places_per_nm2": 1.08, "r²SCAN": {"site_without_the_guest": {"neighbours": "5 Al at a mean 2.64 Å and 7 Ni at a mean 2.49 Å", "Voronoi_volume_A3": 11.6}, "guest_to_neighbours_A": {"Ni": [2.4, 2.44, 2.44, 2.45, 2.45, 2.47, 2.55], "Al": [2.66, 2.77, 2.78, 2.83, 2.86, 2.95]}, "guest_Voronoi_volume_A3": 12.1, "largest_move_of_the_host_A": 0.24, "guest_Bader_charge_e": 1.95, "segregation_energy_eV": -2.23}}, {"form": "in place of Ni, 1.0 Å from the plane (the tightest site)", "such_places_per_nm2": 1.08, "r²SCAN": {"site_without_the_guest": {"neighbours": "1 N at a mean 2.06 Å, 6 Al at a mean 2.52 Å and 3 Ni at a mean 2.63 Å", "Voronoi_volume_A3": 11.6}, "guest_off_that_site_A": 1.43, "guest_to_neighbours_A": {"N": [2.06], "Ni": [2.27, 2.38, 2.54, 2.72], "Al": [2.62, 2.77, 2.83, 3.01, 3.14, 3.14, 3.22]}, "guest_Voronoi_volume_A3": 13.7, "largest_move_of_the_host_A": 1.67, "segregation_energy_eV": -1.69}}, {"form": "in place of Ni, 0.9 Å from the plane (the roomiest site)", "such_places_per_nm2": 1.08, "r²SCAN": {"site_without_the_guest": {"neighbours": "1 N at a mean 1.98 Å, 6 Al at a mean 2.64 Å and 3 Ni at a mean 2.83 Å", "Voronoi_volume_A3": 13.5}, "guest_to_neighbours_A": {"N": [1.88], "Ni": [2.47, 2.48, 2.9], "Al": [2.55, 2.68, 2.79, 2.85, 2.9, 2.99, 3.12, 3.18]}, "guest_Voronoi_volume_A3": 14.2, "largest_move_of_the_host_A": 0.33, "guest_Bader_charge_e": 1.69, "segregation_energy_eV": -1.68}}, {"form": "in place of Ni, 1.0 Å from the plane", "such_places_per_nm2": 1.08, "r²SCAN": {"site_without_the_guest": {"neighbours": "1 N at a mean 1.99 Å, 6 Al at a mean 2.52 Å and 3 Ni at a mean 2.84 Å", "Voronoi_volume_A3": 13.1}, "guest_to_neighbours_A": {"N": [1.91], "Ni": [2.52, 2.66, 2.69], "Al": [2.58, 2.63, 2.67, 2.76, 2.85, 2.96, 3.02]}, "guest_Voronoi_volume_A3": 14.4, "largest_move_of_the_host_A": 0.34, "segregation_energy_eV": -1.4}}, {"form": "in place of Ni, 0.9 Å from the plane", "such_places_per_nm2": 1.08, "r²SCAN": {"site_without_the_guest": {"neighbours": "1 N at a mean 1.99 Å, 7 Al at a mean 2.59 Å and 4 Ni at a mean 2.87 Å", "Voronoi_volume_A3": 12.1}, "guest_to_neighbours_A": {"N": [1.88], "Ni": [2.47, 2.74, 2.83], "Al": [2.53, 2.72, 2.78, 2.79, 2.88, 2.9, 2.92, 3.04, 3.12]}, "guest_Voronoi_volume_A3": 13.3, "largest_move_of_the_host_A": 0.36, "guest_Bader_charge_e": 1.26, "segregation_energy_eV": -1.32}}, {"form": "in place of Ni, 2.8 Å from the plane", "such_places_per_nm2": 1.08, "r²SCAN": {"site_without_the_guest": {"neighbours": "7 Al at a mean 2.53 Å and 7 Ni at a mean 2.77 Å", "Voronoi_volume_A3": 12.0}, "guest_to_neighbours_A": {"Ni": [2.36, 2.36, 2.54, 2.64, 2.94], "Al": [2.56, 2.66, 2.68, 2.7, 2.71, 2.76, 2.83]}, "guest_Voronoi_volume_A3": 12.9, "largest_move_of_the_host_A": 0.41, "guest_Bader_charge_e": 1.5, "segregation_energy_eV": -1.15}}], "lowest_form": {"segregation_energy_eV": {"r²SCAN": -2.23, "PBEsol": -2.2, "RPBE": -2.01}, "agreement": "The methods agree on the sign. In r²SCAN, PBEsol and RPBE the interface binds the guest. They span 0.22 eV, or 10% of the largest."}, "structure": {"about": "The lowest form at the interface, relaxed in r²SCAN, in Å, from the guest outwards. The interface is normal to z.", "cell": [[0.0, 8.099, 0.0], [-11.454, 0.0, 0.0], [0.233, -0.344, 24.457]], "atoms": "Al 0.00 0.00 0.00; Ni -1.44 -0.21 1.91; Ni 1.39 0.08 -2.00; Ni 1.45 -1.96 -0.19; Ni -1.50 0.07 -1.94; Ni -1.38 2.02 0.17; Ni -1.36 -2.05 0.13; Ni 1.43 2.11 0.09; Al 0.11 1.70 2.05; Al 2.77 0.07 0.05; Al 0.50 -1.92 1.94; Al -0.06 -1.96 -2.04; Al -0.05 2.09 -1.96; Al -2.95 0.02 0.09; Al -2.90 -1.96 -1.92; Al 0.07 -4.01 0.03; Al -0.06 0.07 -4.01; Al 2.82 2.10 -1.99; Al -2.83 1.99 2.10; Al -2.89 2.09 -1.92; Al 2.84 -1.95 -2.13; N 0.37 1.25 3.88; Al -2.95 -1.99 2.18; Al 2.81 2.52 1.99; N 1.33 -1.80 3.68; N -1.76 -1.04 3.82; Al 0.01 -0.55 4.36; Ni 4.10 0.41 1.96; Ni 4.16 -1.88 -0.11; Ni -1.20 -4.03 1.98; Ni -1.47 -3.96 -1.99; Ni 1.38 -3.98 -2.03; Ni 4.25 0.08 -2.00; Ni 1.38 2.10 -3.98; Ni -1.50 -1.96 -4.02; Ni 4.18 2.19 0.08; Ni 1.37 -1.96 -4.07; Ni -4.34 0.07 -1.93; Ni -1.49 2.11 -3.99; Al 2.84 -3.87 -0.05; Ni -4.31 2.12 0.16; Ni -4.44 -1.96 0.14; Al -2.80 -4.00 0.07; Al 2.82 0.07 -4.03; Al -2.90 0.07 -3.98; Ni -4.55 -0.08 1.99; Al 2.14 1.59 4.46; Al -1.01 2.41 4.51; N -2.74 1.95 3.99; N 3.50 0.44 3.86; Al -3.09 0.18 4.47; Al 3.13 -1.33 4.25; N 2.52 3.31 3.72; Al 5.60 0.12 0.04; N -0.67 -3.99 3.89; Al -1.98 -2.81 4.49; Al -0.05 -3.98 -4.02; Al 1.10 -3.58 4.32; Al 5.16 -1.98 1.98; Ni -4.23 -3.95 1.90; Ni -4.31 -3.97 -1.93; Ni 4.29 -4.00 -1.99; N -3.73 -3.17 3.80; Ni 4.29 2.07 -3.98; Ni -4.32 -1.95 -4.00; Ni 1.39 0.06 -6.06; Ni -1.48 0.05 -6.05; N -4.80 -0.28 3.96; Ni 4.29 -1.96 -4.07; Ni -4.32 2.08 -3.98; N 0.05 -0.59 6.27; Al 2.85 -3.99 -4.03; Al 5.70 -1.95 -1.99; Al -2.92 -3.98 -3.99; Al -0.05 -1.97 -6.04; Al -0.04 2.08 -6.01; Al -5.74 2.10 -1.94; Al 5.69 2.21 2.04; N 4.62 -2.48 3.75; Al -4.11 3.16 4.44; N 2.14 1.61 6.33; N -0.98 2.36 6.39; Al 5.64 -3.95 0.06; Al 5.25 0.86 4.45; Al 2.83 2.09 -5.99; Al 2.83 -1.97 -6.05; Al -2.91 -1.96 -6.03; Al -5.75 0.06 -3.99; Al -2.91 2.09 -6.02; Al 0.40 1.16 6.91; N -3.06 0.15 6.37; Al -5.13 -2.02 4.47; N 3.16 -1.35 6.22; Al -1.69 -1.03 6.91; Al 4.24 3.86 4.34; Al 1.44 -1.80 6.84; N -2.02 -2.80 6.35; N 1.11 -3.56 6.24; N 5.61 2.64 3.90; Ni 4.26 0.06 -6.02; Ni -4.33 0.06 -6.01; Ni 1.41 4.11 -6.03; Ni -1.49 4.11 -6.03; Al -2.74 1.91 6.92; Al 3.51 0.40 6.87; Al -0.63 -3.98 6.92; Al 2.48 3.38 6.88; Al -5.74 -3.99 -4.00; Al -0.03 0.04 -8.10; N -4.12 3.12 6.34; N 5.26 0.88 6.35; Ni 1.42 2.08 -7.99; Ni -1.48 -1.98 -8.02; Ni -1.46 2.08 -8.02; Ni 1.41 -2.00 -8.05; N -5.15 -2.07 6.34; Al -4.82 -0.30 6.91; N 4.21 3.84 6.26; Ni 4.28 4.11 -6.06; Ni -4.34 4.11 -6.06; Al -3.77 -3.24 6.94; Al 2.81 0.04 -8.09; Al -5.76 -1.96 -6.04; Al -2.90 0.06 -8.06; Al -5.76 2.09 -6.00; Al 4.54 -2.51 6.86; N 0.40 1.18 8.80; N -1.69 -1.02 8.80; Al -0.02 4.10 -8.05; N 1.43 -1.77 8.75; Al 5.58 2.65 6.88; Ni 4.25 2.06 -7.99; Ni 4.27 -1.95 -8.05; Ni -4.35 -1.95 -8.02; Al 0.05 -0.58 9.35; Ni -4.37 2.09 -8.02; N -2.74 1.93 8.82; N 3.51 0.44 8.78; Al 2.86 4.10 -8.10; Al -2.93 4.11 -8.08; N -0.64 -3.95 8.81; Al -0.97 2.38 9.37; N 2.46 3.40 8.78; Al 2.15 1.64 9.38; Al -3.08 0.16 9.38; Al -5.78 0.06 -8.06; Al 3.17 -1.31 9.35; Al -2.02 -2.77 9.42; N -4.83 -0.28 8.81; Al 1.10 -3.51 9.40; N -3.77 -3.21 8.83; N 4.55 -2.49 8.77; Al -0.03 2.08 -9.98; Ni -1.49 0.04 -10.12; Al -0.06 -1.99 -10.04; Ni 1.38 0.01 -10.25; Al -2.90 2.08 -9.97; Al 2.83 2.07 -10.03; Al 2.83 -1.98 -10.07; Al -2.90 -1.96 -10.05; Al -4.13 3.12 9.35; N 5.58 2.67 8.78; Al 5.25 0.90 9.38; Al -5.78 4.11 -8.14; Al -5.16 -2.03 9.39; Ni -1.44 4.11 -10.03; Al 4.20 3.85 9.34; Ni 4.22 0.06 -10.10; Ni 1.45 4.07 -10.07; Ni -4.39 0.07 -10.05; N 0.05 -0.61 11.23; N -0.96 2.34 11.28; N 2.17 1.61 11.29; N -3.08 0.15 11.27; Al -5.78 2.07 -10.02; N 3.18 -1.35 11.25; Al -5.74 -1.95 -10.09; Ni -4.33 4.12 -10.21; N -2.03 -2.79 11.33; N 1.10 -3.53 11.30; Al 0.42 1.10 11.84; Ni 4.29 4.12 -10.32; Al -1.69 -1.01 11.92; Al 1.44 -1.75 11.87; Al -2.73 1.92 11.77; N -4.12 3.09 11.24; Al 3.53 0.38 11.94; N 5.26 0.89 11.30; N 4.20 3.83 11.23; N -5.16 -2.06 11.30; Al -0.63 -4.01 11.97; Al 2.48 3.38 11.94; Al -4.82 -0.30 11.97; Al -3.78 -3.28 11.90; Al 4.55 -2.54 11.84; Al 5.58 2.68 11.84"}, "run_times": ["relaxations with the learned potential PET-MAD, which propose the guest's sites, 2 runs (128 to 196 atoms): 60 to 462 s each on 16 vCPUs (AMD EPYC).", "r²SCAN relaxation, 11 runs (128 to 196 atoms): 128 to 786 s each on 8 vCPUs (AMD EPYC, Intel Xeon).", "r²SCAN single point, with a search for lower electronic states, in the DFT code (128 atoms): 36 s on one H200.", "r²SCAN single point, with a search for lower electronic states, in the DFT code, 7 runs (128 to 196 atoms): 711 to 3,076 s each on 16 vCPUs (AMD EPYC, Intel Xeon).", "PBEsol stresses of the perfect crystal, for its lattice, in the DFT code (2 atoms): 5 s on 16 vCPUs (AMD EPYC).", "PBEsol single point, with a search for lower electronic states, in the DFT code, 2 runs (128 to 196 atoms): 79 to 339 s each on 16 vCPUs (AMD EPYC).", "PBEsol single point, with a search for lower electronic states, in the DFT code (128 atoms): 19 s on one H200.", "RPBE stresses of the perfect crystal, for its lattice, in the DFT code (2 atoms): 7 s on 16 vCPUs (AMD EPYC).", "RPBE single point, with a search for lower electronic states, in the DFT code, 2 runs (128 to 196 atoms): 164 to 373 s each on 16 vCPUs (AMD EPYC).", "RPBE single point, with a search for lower electronic states, in the DFT code, 2 runs (128 to 196 atoms): 23 to 44 s each on one H100.", "r²SCAN single point, with a search for lower electronic states, in the DFT code (196 atoms): 52 s on one H100.", "PBEsol single point, with a search for lower electronic states, in the DFT code (196 atoms): 24 s on one H100."]}